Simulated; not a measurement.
{"formula": "CuAsSe2", "space_group": "Cm", "property": "band gap", "method": {"name": "HSE06, without phonons or spin–orbit coupling, but for the values that name the coupling", "program": "dft", "known_error": "In our tests on 80 compounds of Cu or Ag, HSE06 missed the measured gap by 0.35 eV on average, and was usually too narrow."}, "notes": ["The change that spin–orbit coupling makes to the gap is from HSE06 made self-consistent with it.", "Coordinates of k are in the reciprocal axes of the conventional cell.", "The remaining notes are on the crystal's structure and ground state.", "r²SCAN+rVV10 puts Cu's and Ag's filled d levels too high, so such a compound's gap is typically 0.6 to 1.1 eV too narrow, and can close."], "caution": "The crystal's structure or ground state is in some doubt; see the notes after the results.", "structure": {"cell": {"a": 11.334, "b": 3.74, "c": 4.547, "beta": 94.95}, "sites": [["Cu", "2a", 0, 0, 0], ["As", "2a", 0.3642, 0, 0.6302], ["Se", "2a", 0.571, 0, 0.7468], ["Se", "2a", 0.8316, 0, 0.2536]], "relaxed_in": "r²SCAN+rVV10", "starting_structure": "a calculated one from the Alexandria database"}, "values": {"band_gap_eV": 0.17, "gap_type": "indirect", "valence_top_at": "zone-boundary point k = (1, 0, 0)", "conduction_bottom_at": "zone-boundary point k = (1, 0, −0.5)", "least_direct_gap_eV": 0.81, "least_direct_gap_at": "zone-boundary point k = (1, 0, −0.5)", "band_gap_with_spin_orbit_eV": 0.16, "least_direct_gap_with_spin_orbit_eV": 0.78}, "ground_state": {"method": "r²SCAN+rVV10", "program": "dft", "energy_above_hull_meV_per_atom": 116, "band_gap_eV": 0.0, "magnetic_order": "none"}, "notes_on_the_results": {"notes": ["The remaining notes are on the crystal's structure and ground state.", "Another structure of this formula, one built by analogy with a form of CuSbSe₂, in space group Pnma, lies 93 meV per atom below the crystal."]}, "run_times": {"this_property": ["HSE06 single point with band energies, 2 runs (4 atoms, 162 k-points): 20 s (bands at 8 k-points) and 28 s (bands at 5 k-points) on 16 vCPUs (Intel Xeon).", "HSE06 single point (4 atoms, 162 k-points): 13 s on 16 vCPUs (Intel Xeon).", "r²SCAN+SOC single point with band energies (4 atoms, 288 k-points, with a search for the band edges over many further k-points): 15 s on 16 vCPUs (Intel Xeon).", "HSE06+SOC single point with band energies, 3 runs (4 atoms, 162 k-points): from 2.3 min (bands at 10 k-points) to 3.3 min (bands at 11 k-points) on 16 vCPUs (Intel Xeon), summing to 8.5 min.", "r²SCAN single point (4 atoms, 100 k-points): 7 s on 4 vCPUs (Intel Xeon).", "r²SCAN single point (4 atoms, 2,376 k-points): 16 s on 16 vCPUs (Intel Xeon).", "r²SCAN single point with band energies, 2 runs (4 atoms, 480 k-points): 14 s (bands at 655 k-points) and 42 s (bands at 2,184 k-points) on 16 vCPUs.", "r²SCAN single point with band energies (4 atoms, 480 k-points, bands at 21 k-points): 24 s on 4 vCPUs (Intel Xeon).", "Together these used 3.0 vCPU-hours."]}}